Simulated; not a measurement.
{"step": "Ti(N(CH3)2)3(NH2)(Cp)* → Ti(N(CH3)2)3Cp(NH)* + H*", "abbreviations": {"Cp": "cyclopentadienyl, C5H5"}, "face": "TiN(100)", "about": "Part of a network of reactions for the thermal atomic layer deposition of TiN on itself. The slab was cut from the crystal at rev-vdW-DF2's lattice (a = 4.230 Å), and is 6.4 Å thick, with its lowest 50% of atoms held and N and Ti outermost. In rev-vdW-DF2 it had the lowest surface energy of 6 endings with the film's own formula, of 6 low-index faces that aren't polar, each in its smallest cell. In rev-vdW-DF2's tests of this slab with Cl, CO and an adatom, a finer k-mesh than the energies' moved an energy of adsorption by up to 0.03 eV (1.4%), a wider cell (where the site was the same) by 0.010 eV (0.5%), and more held layers by 0.12 eV (6.2%), where the percentages are of those energies' mean size. Its low work function can bring the program's warning of density in the vacuum, but 7.5 Å more vacuum moved the energies of NH₃, NH₂ and Br by under 0.001 eV (0.1% of their binding). Vibrations are taken on a rigid slab, so by the reduced mass the stretch of a bond to one of its N, other than H's, can be a quarter or more too low.", "method": "Plane-wave PAW DFT in our DFT code. rev-vdW-DF2 made the structures and vibrations, from starts that learned potentials proposed, and r²SCAN+rVV10, optB88-vdW and RPBE are single points on those structures. optB88-vdW is close kin to rev-vdW-DF2, so their agreement shows little, and RPBE has no dispersion, so it binds large fragments too weakly. A star marks what is adsorbed. Each fragment is alone in its cell on a clean face, where a film that grows is crowded and rough. Energies are electronic, with no zero-point energy unless they say so. The slab is Ti60N60, with its lowest 60 atoms held, in a cell of 1.34 nm² by 27.5 Å, with a dipole correction. Its k-mesh is 2×2 shifted for structures and 2×2 shifted for energies, which are extrapolated from a Gaussian smearing of 0.2 eV. Each energy had a search for lower electronic states. rev-vdW-DF2's also tested for a magnet, and the other methods have spin only where it found one. Wavenumbers are with the slab held still, so by the reduced mass the stretch of a bond to one of its atoms is too low, by up to about half where that atom is much the lighter. Reactants and products are each at their lowest found, and apart, from runs that aren't among those timed here. Atoms count as bonded within 1.22 times the sum of their covalent radii plus 0.1 Å, and hollows of different stacking aren't told apart.", "search": "The learned potential PET-MAD began 18 scans and 40 guesses with the bonds half made, and refined the lowest, which it also tried at 24 other places. Another learned potential climbed from 32 copies of the lowest tops. DFT tried 2 of the lowest paths, and a lower one may exist. Moves between sites and conformers are taken to be faster than the step. One calculator jumped between all these structures, which is the likely cause of any warning on its trajectory's energy.", "known_errors": ["Against 15 barriers of small molecules on Ru, Rh, Ir and NiAl, derived from measurements (three are those of functionals that match molecular beams, one of them RPBE), the mean absolute error was 0.41 eV (46% of the mean size) in rev-vdW-DF2, 0.50 (55%) in r²SCAN+rVV10, 0.35 (39%) in optB88-vdW and 0.16 (18%) in RPBE. On average rev-vdW-DF2 put the 7 from the gas 0.56 eV (77%) too low, the 5 splittings on the surface 0.29 eV (31%) too low and the 3 recombinations 0.28 eV (22%) too high. In rev-vdW-DF2, 29 differences between them of over 0.2 eV (0.87 on average) were 58% off, and 86% had the right sign. So rev-vdW-DF2 missed our pass mark (0.2 eV and 25%, with differences under 50% off and 85% right in sign). RPBE met it. Trends between faces are barely tested. No measured case had a halogen, a precursor or a large ligand, or was on Mo or a silicide.", "In all 26 whole reactions that were checked against tabulated enthalpies (of metal halides, carbonyls and RuO₄), all four methods put the way from the gaseous precursor to the film too far uphill, by a mean 1.6 to 1.9 eV a molecule (47% to 57% of the mean size). Their spread doesn't show this error, and how it's shared among the steps is unknown.", "A random 162 steps were searched again on PET-MAD alone, about three times as hard and from another seed. In rev-vdW-DF2 its top was over 0.1 eV lower (about 14% of a typical barrier) in 24, and that much higher in 11. Only 10 of the lower ones were converged saddles that lead to the products, and those were at most 0.5 eV lower.", "As a test of the program alone, VASP made r²SCAN+rVV10 single points on the same structures for 1099 steps of smaller fragments without spin. Its barriers differed from our DFT code's by a mean 0.004 eV (0.6% of their mean size), and by at most 0.03."], "outcome": "The top is a saddle that was converged on DFT's forces, with a negative curvature along its mode. DFT relaxations from its two sides gave the structures before and after it. Those could stop at 0.05 eV/Å, so either may be a shelf and no true minimum.", "top_above_the_reactants_eV": {"rev-vdW-DF2": 1.07, "r²SCAN+rVV10": 1.08, "optB88-vdW": 1.13, "RPBE": 1.24, "range": "0.17 eV, 15% of their mean size (0.06 eV without RPBE)"}, "reaction_energy_eV": {"rev-vdW-DF2": 0.54, "r²SCAN+rVV10": 0.34, "optB88-vdW": 0.43, "RPBE": 0.57, "range": "0.23 eV, 49% of their mean size (0.20 eV without RPBE)", "signs": "agree"}, "rates": {"about": "By transition-state theory, at kT/h over the highest in free energy of the top and the two sides, with no tunnelling, diffusion or count of equivalent paths. Where two fragments meet, a constant is per site, and is to be multiplied by both coverages. The adsorbate's atoms vibrate harmonically on a rigid slab, with imaginary modes and those under 50 cm⁻¹ raised to that, which understates the entropy of what is loosely bound.", "°C": [200, 300, 400], "forward": {"rev-vdW-DF2_zero_point_change_to_the_top_eV": -0.16, "rev-vdW-DF2_prefactor_over_the_top_at_300_°C_per_s": "2.4e+12", "log10_rate_constant_per_s": {"rev-vdW-DF2": [2.6, 4.3, 5.6], "r²SCAN+rVV10": [2.6, 4.3, 5.5], "optB88-vdW": [2.0, 3.8, 5.1], "RPBE": [0.8, 2.8, 4.3], "range": [1.8, 1.5, 1.3], "range_without_RPBE": [0.6, 0.5, 0.5]}}, "backward": {"rev-vdW-DF2_zero_point_change_to_the_top_eV": 0.04, "rev-vdW-DF2_prefactor_over_the_top_at_300_°C_per_s": "4.3e+12", "log10_rate_constant_per_s": {"rev-vdW-DF2": [6.6, 7.7, 8.4], "r²SCAN+rVV10": [4.3, 5.8, 6.8], "optB88-vdW": [4.8, 6.2, 7.1], "RPBE": [5.0, 6.4, 7.3], "range": [2.3, 1.9, 1.6], "range_without_RPBE": [2.3, 1.9, 1.6]}}}, "in_rev-vdW-DF2": {"apart": {"Ti(N(CH3)2)3(NH2)(Cp)*": "N to 1 Ti (×3); H to 1 Ti", "Ti(N(CH3)2)3Cp(NH)*": "N to 1 Ti (×3); C to 1 Ti; H to 1 Ti", "H*": "H to 1 Ti"}, "along_the_path": {"before": {"eV_against_the_top_on_the_structures_mesh": -1.09, "parting_N39–H41_Å": 1.03, "bonded": "N to 1 Ti (×3); H to 1 Ti"}, "top": {"eV_against_the_top_on_the_structures_mesh": 0.0, "parting_N39–H41_Å": 1.45, "bonded": "N to 1 Ti (×3); H to 1 Ti; H to 1 N and 1 Ti"}, "after": {"eV_against_the_top_on_the_structures_mesh": -0.15, "parting_N39–H41_Å": 1.98, "bonded": "N to 1 Ti (×3); H to 1 Ti; H to 1 N"}}, "at_the_top": {"bonds_to_the_slab_Å": {"N6–Ti(s)": [2.38], "H17–Ti(s)": [2.12], "N24–Ti(s)": [2.39], "N39–Ti(s)": [2.05], "H41–N(s)": [1.24], "H41–Ti(s)": [2.0]}, "own_bonds_Å": {"Ti1–N6": 2.45, "C2–N6": 1.48, "N6–C7": 1.47, "Ti1–N15": 2.03, "C11–N15": 1.46, "N15–C16": 1.43, "Ti1–N24": 2.3, "C20–N24": 1.47, "N24–C25": 1.47, "Ti1–C29": 2.38, "Ti1–C31": 2.4, "C29–C31": 1.42, "Ti1–C33": 2.44, "C31–C33": 1.41, "Ti1–C35": 2.46, "C33–C35": 1.41, "Ti1–C37": 2.44, "C29–C37": 1.42, "C35–C37": 1.41, "Ti1–N39": 2.0}, "bader_charge_e": -0.81, "bader_charges_e": {"Ti1": 1.92, "C2": 0.31, "N6": -1.09, "C7": 0.33, "C11": 0.34, "N15": -1.07, "C16": 0.3, "C20": 0.3, "N24": -1.08, "C25": 0.32, "C29": -0.15, "C31": -0.12, "C33": -0.11, "C35": -0.12, "C37": -0.1, "N39": -1.28}, "work_function_eV": {"clean": 3.18, "with_it": 3.12}, "d_band_centre_of_the_bonded_atoms_when_clean_eV": 0.79, "largest_move_of_a_slab_atom_Å": 0.19, "wavenumbers_cm-1": "1211i 58 61 79 102 106 111 114 147 163 168 179 196 204 209 215 223 244 247 251 260 277 282 294 302 328 342 359 365 372 385 401 411 427 435 452 491 493 541 567 593 595 612 792 800 804 834 836 845 881 886 890 902 955 1006 1007 1021 1022 1030 1049 1052 1064 1066 1076 1082 1090 1099 1102 1114 1143 1152 1162 1176 1177 1209 1257 1337 1347 1348 1374 1379 1381 1388 1396 1405 1414 1417 1430 1430 1434 1440 1443 1445 1449 1454 1455 1456 1492 1531 2695 2767 2776 2784 2805 2832 2837 2861 2871 2875 2878 2899 2910 3016 3036 3041 3049 3067 3130 3133 3157 3164 3184 3375", "structure_Å": "Ti1 0.00 0.00 3.25; C2 2.69 2.00 3.04; H3 2.61 2.06 4.14; H4 3.37 1.18 2.80; H5 3.18 2.94 2.70; N6 1.37 1.84 2.40; C7 0.68 3.11 2.67; H8 0.73 3.39 3.74; H9 1.17 3.97 2.14; H10 -0.37 3.06 2.36; C11 2.15 -1.91 4.62; H12 1.35 -2.13 5.33; H13 3.01 -1.48 5.18; H14 2.50 -2.88 4.21; N15 1.73 -1.02 3.55; C16 2.72 -1.12 2.52; H17 2.57 -0.31 1.79; H18 3.76 -0.98 2.90; H19 2.73 -2.13 2.04; C20 -2.18 -2.24 2.71; H21 -2.32 -2.50 3.78; H22 -2.57 -3.12 2.15; H23 -2.81 -1.37 2.50; N24 -0.77 -1.99 2.39; C25 -0.07 -3.21 2.83; H26 -0.16 -3.36 3.93; H27 0.99 -3.18 2.57; H28 -0.52 -4.11 2.36; C29 -0.85 -0.71 5.36; H30 -0.93 -1.78 5.53; C31 -1.84 0.12 4.77; H32 -2.82 -0.20 4.42; C33 -1.33 1.44 4.71; H34 -1.84 2.30 4.28; C35 -0.03 1.42 5.25; H36 0.64 2.27 5.35; C37 0.26 0.11 5.67; H38 1.19 -0.20 6.13; N39 -1.36 0.69 1.96; H40 -2.14 1.23 2.35; H41 -2.00 -0.28 1.10; Ti(s) 1.67 1.76 0.04; Ti(s) 2.40 -1.15 -0.14; Ti(s) -0.48 -1.91 0.01; Ti(s) -1.17 1.15 -0.03; N(s) -2.36 -0.80 0.03"}}, "notes": ["Whatever has over nine atoms other than H is in a wider cell than the rest. Each energy is taken against its own cell's clean slab."], "run_times": ["a search for a fragment's poses with the learned potential PET-MAD (161 atoms): 3,005 s on 16 vCPUs (Intel Xeon).", "a search for a step's saddles with the learned potential PET-MAD (161 atoms): 1,219 s on 16 vCPUs (AMD EPYC).", "rev-vdW-DF2 search for a saddle and its ends in our DFT code, with the learned potential PET-MAD choosing the steps (161 atoms): 1,429 s on 16 vCPUs (AMD EPYC).", "rev-vdW-DF2 relaxation of a slab in our DFT code (120 atoms): 53 s on 16 vCPUs (AMD EPYC).", "rev-vdW-DF2 single point on a slab in our DFT code, with a search for lower electronic states, 3 runs (120 to 161 atoms): 42 to 694 s each on 16 vCPUs (AMD EPYC).", "r²SCAN+rVV10 single point on a slab in our DFT code, with a search for lower electronic states, 2 runs (120 to 161 atoms): 413 to 427 s each on 16 vCPUs (Intel Xeon).", "optB88-vdW single point on a slab in our DFT code, with a search for lower electronic states, 2 runs (120 to 161 atoms): 58 to 137 s each on 16 vCPUs (AMD EPYC, Intel Xeon).", "RPBE single point on a slab in our DFT code, with a search for lower electronic states, 2 runs (120 to 161 atoms): 42 to 45 s each on 16 vCPUs (AMD EPYC).", "searches for saddles and their ends with a learned potential, and not DFT (161 atoms): 34 s on one shared H100.", "rev-vdW-DF2 force constants of an adsorbate by finite differences in our DFT code, 7 runs (161 atoms): 921 to 3,554 s each on 16 vCPUs (AMD EPYC, Intel Xeon)."]}